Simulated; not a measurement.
{"formula": "Mg3CdTe4", "space_group": "P-43m", "property": "shifts of the vibrations at Γ with pressure", "method": {"name": "harmonic modes at Γ, from force constants by displacements in r²SCAN+rVV10, in cells with 2% less and more volume, with the shape and atoms relaxed", "program": "The DFT code, with our own scripts for the modes and their slopes", "known_error": "In our tests on 14 insulators without moments, half of 62 measured slopes, all under 10 cm⁻¹ per GPa, were met within 0.4, and nine in ten within 1.1."}, "notes": ["A Grüneisen parameter is −d ln ν/d ln V, and a slope is that times the frequency over the bulk modulus, both at zero pressure and 0 K.", "Under 50 cm⁻¹ neither a Grüneisen parameter nor a slope counts as a value, since a small error in the forces can change them much.", "In our tests, two codes' Grüneisen parameters differed by up to 0.15 for lines above 170 cm⁻¹, and mostly by up to 0.4 for those from 90 to 150, and none under 90 was compared. For a line near 90 cm⁻¹ that pressure softens fast, they were −5.9 and −4.4.", "Polar modes are taken at their transverse frequencies.", "The values leave out spin–orbit coupling.", "The remaining notes are on the crystal's structure and ground state.", "The gap in r²SCAN+rVV10 is typically 20 to 30% too narrow, by our tests.", "With spin–orbit coupling a gap in r²SCAN+rVV10 is usually too narrow, so it needn't be nearer the real one than the gap without."], "values": {"highest_mode_slope_cm-1_per_GPa": 8.2, "highest_mode_gruneisen_parameter": 1.19, "least_gruneisen_parameter_of_modes_from_50_cm-1": -2.4, "modes": [{"frequency_cm-1": 44, "symmetry": "T2", "allowed_in": "Raman and infrared", "gruneisen_parameter": null, "slope_cm-1_per_GPa": null, "kinetic_energy_and_motion": "Te 59%, Cd 32%"}, {"frequency_cm-1": 56, "symmetry": "T1", "allowed_in": "neither Raman nor infrared", "gruneisen_parameter": -2.4, "slope_cm-1_per_GPa": -3.3, "kinetic_energy_and_motion": "Te 82%, Mg 18%"}, {"frequency_cm-1": 124, "symmetry": "E", "allowed_in": "Raman", "gruneisen_parameter": 1.2, "slope_cm-1_per_GPa": 3.8, "kinetic_energy_and_motion": "Te 100%"}, {"frequency_cm-1": 127, "symmetry": "A1", "allowed_in": "Raman", "gruneisen_parameter": 1.3, "slope_cm-1_per_GPa": 4.0, "kinetic_energy_and_motion": "Te 100%"}, {"frequency_cm-1": 141, "symmetry": "T2", "allowed_in": "Raman and infrared", "gruneisen_parameter": 1.7, "slope_cm-1_per_GPa": 6.1, "kinetic_energy_and_motion": "Cd 51%, Te 49%; stretches Cd–Te"}, {"frequency_cm-1": 233, "symmetry": "T1", "allowed_in": "neither Raman nor infrared", "gruneisen_parameter": 1.94, "slope_cm-1_per_GPa": 11.4, "kinetic_energy_and_motion": "Mg 82%, Te 18%; stretches Mg–Te"}, {"frequency_cm-1": 244, "symmetry": "T2", "allowed_in": "Raman and infrared", "gruneisen_parameter": 1.68, "slope_cm-1_per_GPa": 10.4, "kinetic_energy_and_motion": "Mg 84%, Te 16%; stretches Mg–Te"}, {"frequency_cm-1": 273, "symmetry": "T2", "allowed_in": "Raman and infrared", "gruneisen_parameter": 1.19, "slope_cm-1_per_GPa": 8.2, "kinetic_energy_and_motion": "Mg 97%; stretches Mg–Te"}], "bulk_modulus_GPa": 40}, "structure": {"cell": {"a": 6.458}, "sites": [["Mg", "3c", 0, 0.5, 0.5], ["Cd", "1a", 0, 0, 0], ["Te", "4e", 0.253, 0.253, 0.253]], "relaxed_in": "r²SCAN+rVV10", "starting_structure": "an ordered model of a disordered alloy, made by putting other elements into a structure from the Materials Project or the Crystallography Open Database and relaxing it with the learned potential PET-OMat"}, "ground_state": {"method": "r²SCAN+rVV10", "program": "dft", "energy_above_hull_meV_per_atom": 2, "magnetic_order": "none"}, "notes_on_the_results": {"notes": ["A separate calculation of its harmonic spectrum, by frozen waves, found no imaginary mode at its own wavevectors."]}, "run_times": {"this_property": ["r²SCAN+rVV10 relaxation in a fixed cell, 3 runs (8 atoms, 128 k-points): from 10 s (1 step) to 17 s (3 steps) on 4 vCPUs (AMD EPYC), summing to 42 s.", "r²SCAN+rVV10 finite-difference Γ-point phonons with their ground state, 3 runs (8 atoms, 54 k-points): 16 to 23 s each on 16 vCPUs (AMD EPYC), summing to 57 s.", "Together these used 18 vCPU-minutes."]}}